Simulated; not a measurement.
{"formula": "Nb5Ir4Pt", "space_group": "P4/mmm", "property": "orbital make-up of the electronic states", "method": {"name": "r²SCAN, with Löwdin's projections of the states", "program": "our DFT code", "known_error": "In our tests on 61 crystals, our DFT code and VASP agreed within 0.05 eV on a centre and 1 point on a share nine times in ten, but another choice of orbitals often changes a share by 10 to 60% of itself, and typically moves a centre by 0.1 eV, or by 0.3 for an early metal's d and 0.7 for a metal's p."}, "notes": ["Our DFT code projects the states on free atoms' orbitals, made orthogonal by Löwdin's method, and our own script averages over energy, so counts and shares are approximate.", "A shell's centre is the mean energy of the middle 80% of its filled states, over all its element's atoms, and its marks are the means around their 10% and 90% points. Its count includes its share of the bonds, so a formally empty shell has one too.", "Energies are from the Fermi level, and states are counted down to −12 eV, or −17 for Nb 4d. A shell may have gaps between its marks, so its centre is a mean and needn't be a level. Weight in a distant band can pull a mark far out, and the centre too.", "Densities of states are of both spins, and are converged to about 5%, except beside narrow peaks and in dips. Those at the Fermi level are averaged over about 0.1 eV, so beside a steep edge they take in its tail.", "The rest of the states lies in shells that aren't named, such as most elements' outer s, or in no orbital, as between the atoms. Most metals' empty p shells aren't projected on, so their neighbours' counts and shares take in part of that weight.", "These states are calculated without spin–orbit coupling, which would split Ir 5d and Pt 5d."], "values": {"filled_shells": {"Nb 4d": {"electrons_per_atom": 4.2, "centre_eV": -2.67, "lower_mark_eV": -5.5, "upper_mark_eV": -0.4}, "Ir 5d": {"electrons_per_atom": 7.9, "centre_eV": -3.24, "lower_mark_eV": -5.2, "upper_mark_eV": -1.1}, "Pt 5d": {"electrons_per_atom": 8.8, "centre_eV": -4.06, "lower_mark_eV": -5.7, "upper_mark_eV": -2.0}}, "states_at_the_fermi_level_per_eV_per_atom": 0.74, "mean_states_per_eV_per_atom_in_ranges_from_the_fermi_level": {"−1.5 to 0 eV": 0.96, "−0.3 to 0 eV": 0.79, "0 to 0.3 eV": 0.72, "0 to 1.5 eV": 0.58}, "shares_at_the_fermi_level_percent": {"Nb 4d": 63, "Ir 5d": 21, "Pt 5d": 3, "the rest": 13}, "states_at_the_fermi_level_per_eV_per_atom_of_its_element": {"Nb 4d": 0.93, "Ir 5d": 0.39, "Pt 5d": 0.22}}, "structure": {"cell": {"a": 2.85, "c": 19.598}, "sites": [["Nb", "1a", 0, 0, 0], ["Nb", "2g", 0, 0, 0.1982], ["Nb", "2g", 0, 0, 0.3954], ["Ir", "2h", 0.5, 0.5, 0.0986], ["Ir", "2h", 0.5, 0.5, 0.2978], ["Pt", "1d", 0.5, 0.5, 0.5]], "relaxed_in": "r²SCAN", "starting_structure": "a calculated one from the Alexandria database"}, "ground_state": {"method": "r²SCAN", "program": "our DFT code", "energy_above_hull_meV_per_atom": 0, "magnetic_order": "none"}, "notes_on_the_results": {"notes": ["Within 1.5 eV of the Fermi level the density of states, per eV and atom and averaged over about 0.1 eV, is highest (1.17) at −0.85 eV. Within 1.5 eV of the Fermi level it is lowest (0.43) at +1.05 eV."]}, "run_times": {"this_property": ["Our DFT code, r²SCAN single point with density of states (10 atoms, 432 k-points, 2,116-point k-mesh for the density of states): 20 s on 16 vCPUs (AMD EPYC)."]}}